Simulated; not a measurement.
{"material": "amorphous Hf₄₉Ta₂₃Mg₁₇Al₁₁ oxide", "nominal_atomic_percent": {"Al": 3.81, "Hf": 16.96, "Mg": 5.88, "O": 65.4, "Ta": 7.96}, "how_its_cells_were_made": "The learned potential PET-MAD-S 1.6 cooled 6 melts of about 101 atoms (starting temperature 4400 K) at 96 to 97 K/ps, with its pressure corrected to DFT's, to 45% of their starting temperature, and then to 300 K in a few ps. VASP, in r²SCAN+rVV10 without spin, then relaxed each glass's atoms and volume at 0 K. Springs kept the hot anions from pairing. So fast a quench leaves more disorder than a real glass has, and the composition may really crystallise or unmix.", "cell": "Number 5 of 6. One cell's values scatter about the glass's.", "atoms_in_the_cell": {"Al": 4, "Hf": 17, "Mg": 6, "O": 66, "Ta": 8}, "structure": {"method": "A learned potential's quench, last relaxed in r²SCAN+rVV10 by our DFT code.", "cubic_cell_side_angstrom": 10.707, "positions_angstrom": {"Al": [[10.19, 6.27, 9.65], [6.91, 9.11, 5.26], [7.72, 7.78, 0.32], [8.38, 3.1, 2.92]], "Hf": [[9.72, 7.26, 5.02], [0.1, 8.84, 7.63], [5.6, 10.54, 10.41], [2.55, 0.41, 8.86], [8.99, 10.33, 9.9], [4.53, 3.04, 0.0], [6.88, 5.34, 1.73], [1.69, 8.5, 10.28], [3.57, 4.78, 6.47], [2.6, 7.49, 5.37], [4.29, 8.3, 7.89], [7.58, 7.63, 8.02], [6.57, 5.77, 4.93], [10.28, 7.66, 1.91], [6.02, 0.36, 2.67], [4.11, 0.16, 5.4], [0.56, 4.49, 4.1]], "Mg": [[0.24, 2.34, 1.29], [1.67, 10.59, 1.94], [3.7, 5.63, 3.19], [1.98, 5.15, 0.77], [4.73, 7.88, 2.25], [9.02, 0.91, 6.6]], "O": [[3.71, 9.05, 6.06], [3.37, 2.07, 9.53], [10.09, 3.39, 2.83], [7.62, 7.5, 4.76], [7.6, 9.79, 2.67], [10.34, 0.45, 2.11], [4.4, 1.32, 3.71], [2.0, 5.51, 5.23], [5.68, 6.2, 3.1], [2.07, 10.68, 4.3], [7.88, 3.45, 1.19], [5.91, 4.66, 0.02], [0.14, 10.69, 6.75], [9.36, 7.37, 6.98], [0.89, 1.49, 8.76], [3.17, 6.69, 7.26], [4.57, 10.22, 8.73], [3.3, 7.57, 3.59], [8.48, 6.77, 9.69], [7.45, 0.65, 0.29], [2.2, 9.18, 8.17], [5.66, 6.9, 8.72], [7.84, 3.68, 8.74], [5.58, 1.02, 6.5], [6.26, 8.64, 6.85], [7.78, 2.88, 6.29], [8.27, 10.21, 5.33], [5.17, 1.4, 1.08], [10.04, 1.22, 4.71], [9.75, 5.11, 5.5], [3.98, 3.92, 4.62], [0.61, 7.33, 8.88], [0.72, 8.13, 5.73], [2.71, 1.02, 6.66], [7.72, 1.52, 3.22], [7.02, 9.06, 9.88], [2.17, 3.93, 7.67], [0.21, 9.82, 9.6], [9.63, 1.81, 10.4], [9.88, 8.81, 3.61], [5.2, 9.61, 1.43], [5.97, 2.08, 9.49], [4.82, 6.19, 5.57], [9.15, 8.83, 0.62], [7.45, 4.43, 3.58], [2.09, 1.83, 2.0], [7.49, 5.65, 6.84], [10.26, 2.87, 7.08], [1.22, 8.7, 1.55], [6.11, 7.09, 0.73], [8.41, 6.6, 1.64], [3.63, 6.42, 1.25], [5.59, 9.84, 4.32], [3.47, 4.77, 10.03], [2.57, 10.32, 0.01], [1.62, 2.76, 4.65], [2.02, 4.52, 2.68], [0.41, 6.42, 0.46], [0.93, 3.69, 10.58], [10.14, 4.85, 8.59], [7.99, 1.11, 8.4], [10.66, 6.34, 3.43], [3.57, 7.79, 9.81], [4.33, 3.72, 1.98], [5.17, 3.72, 7.3], [8.85, 9.33, 8.18]], "Ta": [[7.91, 2.44, 10.23], [0.82, 3.3, 8.72], [1.11, 1.03, 5.47], [6.38, 2.32, 7.53], [4.65, 6.23, 10.32], [9.1, 10.64, 3.45], [8.92, 4.28, 7.1], [3.21, 2.81, 3.18]]}}, "density": {"method": "The volume that VASP's r²SCAN+rVV10 gave after the learned potential's quench.", "known_error": "It was 4% from the measured density (root mean square) in 45 oxide glasses and dense films.", "g_per_cm3": 7.83}, "thermal_conductivity": {"method": "Calculated by the harmonic theory of Allen and Feldman, in r²SCAN+rVV10 without spin, by our plane-wave PAW DFT code. That relaxed the cell's atoms again at its volume, to 0.003 eV/Å, and found its force constants by perturbation theory, at 500 eV and Γ. They were interpolated to 4×4×4 wavevectors, with the long-ranged forces of the Born charges. A mode's diffusivity sums its couplings to the others by the heat flux, and we gave that sum's delta function a Gaussian's standard deviation of 1.2 meV, which is four spacings of the lower half of the modes. The modes have Bose–Einstein statistics, and the structure is frozen at every temperature. Anharmonicity, the long free paths of sound waves, any electrons' heat and a film's interfaces are left out.", "known_error": "It usually reads low, and it failed its check on films. For about 55 bulk oxide glasses at room temperature, it gave a median 0.8 of the measured value, and 0.65 to 1.1 for eight in ten. About a quarter of those were measured as diffusivities, which we multiplied by our own heat capacities. For 19 oxide and nitride films the median was 0.8 too, but that range was 0.5 to 1.6, and it predicted the changes between one laboratory's films no better than assuming none. In–Zn and In–Ga–Zn oxides read 0.45 to 0.75, and no oxide of Hf or Zr could be checked. Other temperatures are nearly unchecked, and the cold values can be much lower still, as Si₃N₄'s was at 100 K.", "at_300_k_w_per_m_k": 0.781, "along_x_y_and_z_at_300_k_w_per_m_k": [0.796, 0.795, 0.752], "by_temperature_w_per_m_k": {"100 K": 0.368, "150 K": 0.517, "200 K": 0.632, "250 K": 0.718, "300 K": 0.781, "400 K": 0.861, "500 K": 0.907, "600 K": 0.935}}, "dielectric_response": {"method": "Perturbation theory in r²SCAN+rVV10 by our DFT code, on a shifted 2×2×2 mesh, with the ions' part from the harmonic modes at Γ. One soft mode can dominate that part in a cell.", "known_error": "These weren't themselves checked against measurements. In 356 oxide cells both constants were a median 2% above those of a method in VASP, whose static constant erred by about 25% against measured oxides. That one was 1.6 to 1.8 times too high for five of nine films with much La or Zr, and only 0.4 to 0.6 of the four highest measured constants, those of Nb₂O₅, SrTa₂O₆, LaLuO₃ and a bismuth borate.", "electronic_dielectric_constant": 4.07, "static_dielectric_constant": 18.0, "mean_born_charges_e": {"Al": 2.96, "Hf": 5.04, "Mg": 2.27, "O": -2.37, "Ta": 5.68}}, "run_times": ["r²SCAN+rVV10 relaxation, perturbation theory with a field and Allen–Feldman sums in our DFT code (101 atoms): 630 s on 16 vCPUs (AMD EPYC)."]}